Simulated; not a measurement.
{"formula": "Sr2PtAu3Zn4", "space_group": "P-4m2", "property": "relaxed structure and formation energy", "method": {"name": "r²SCAN", "program": "dft", "known_error": "On alloys and other crystals with few anions or none in our tests, it missed measured formation enthalpies by 0.05 eV per atom and volumes by 1.5% on average. Its competing phases and elements may have used any of our builds. Put on one zero, their energies agreed within 0.13 meV per atom in nine of ten, but about one magnetic run in fifty ended in another state."}, "notes": ["A learned potential took the relaxation's first steps, and DFT finished it. No distortion of lower symmetry was looked for, except any that an order of spins or orbitals brings, so the crystal may be unstable against one.", "The values with spin–orbit coupling rest on a further run, with no atom moved. All the others leave it out.", "The hull is built from a list of measured and predicted phases of these elements, in the same method. Most of those were relaxed by a learned potential and then loosely by DFT, which in a few left the potential's cell as it was.", "In our tests the cohesive energies of 22 transition metals missed by 0.4 eV per atom on average, and a compound carries its elements' errors in proportion.", "The states at the Fermi level are averaged over about 0.1 eV.", "A label such as Au1 counts that element's sites, in the structure's order.", "The formation energy is relative to fcc Sr (ferromagnetic in r²SCAN, unlike the real metal; the moments lower that metal by about 8 meV per Sr atom), fcc Pt, fcc Au and hcp Zn.", "Our list of phases has no other structure of this formula, so none was compared."], "structure": {"cell": {"a": 4.532, "c": 10.142}, "sites": [["Sr", "2g", 0, 0.5, 0.2406], ["Pt", "1a", 0, 0, 0], ["Au", "1b", 0.5, 0.5, 0], ["Au", "2g", 0, 0.5, 0.6282], ["Zn", "1c", 0.5, 0.5, 0.5], ["Zn", "1d", 0, 0, 0.5], ["Zn", "2g", 0, 0.5, 0.8811]], "relaxed_in": "r²SCAN", "before_relaxation": {"source": "a calculated one from the Alexandria database", "space_group": "P-4m2", "cell": {"a": 4.531, "c": 10.502}, "sites": [["Sr", "2g", 0, 0.5, 0.2388], ["Pt", "1a", 0, 0, 0], ["Au", "1b", 0.5, 0.5, 0], ["Au", "2g", 0, 0.5, 0.6329], ["Zn", "1c", 0.5, 0.5, 0.5], ["Zn", "1d", 0, 0, 0.5], ["Zn", "2g", 0, 0.5, 0.879]]}}, "values": {"formation_energy_eV_per_atom": -0.588, "energy_above_hull_meV_per_atom": 31, "cohesive_energy_eV_per_atom": 3.13, "band_gap_eV": 0.0, "states_at_fermi_level_per_eV_per_atom": 0.41, "unenhanced_sommerfeld_coefficient_mJ_per_K2_per_mol_of_atoms": 0.98, "density_g_per_cm3": 9.75, "volume_Å3_per_atom": 20.83, "magnetic_order": "none", "formation_energy_with_spin_orbit_eV_per_atom": -0.588, "band_gap_with_spin_orbit_eV": 0.0, "states_at_fermi_level_with_spin_orbit_per_eV_per_atom": 0.41, "dimensions_of_bonding": 3, "is_polar": false, "nearest_neighbours_Å": {"Au–Zn": 2.56, "Pt–Zn": 2.57, "Sr–Pt": 3.33}, "neighbours": {"Sr": "2 Pt at 3.33 Å, 6 Au (2 at 3.33 and 4 at 3.47 Å) and 9 Zn (4 at 3.43, 4 at 3.47 and 1 at 3.65 Å)", "Pt": "4 Zn at 2.57 Å, 4 Au at 3.20 Å and 4 Sr at 3.33 Å", "Au1": "4 Zn at 2.57 Å, 4 Pt at 3.20 Å and 4 Sr at 3.33 Å", "Au2": "5 Zn (1 at 2.56 and 4 at 2.61 Å) and 4 Sr at 3.47 Å", "Zn1 and Zn2": "4 Au at 2.61 Å, 4 Zn at 3.20 Å and 4 Sr at 3.47 Å", "Zn3": "3 Au (1 at 2.56 and 2 at 2.57 Å), 2 Pt at 2.57 Å and 5 Sr (4 at 3.43 and 1 at 3.65 Å)"}, "lowest_mixture_of_other_formulas": [{"formula": "SrAu2Zn2", "space_group": "I4/mmm", "share_of_atoms": 0.5, "formation_energy_eV_per_atom": -0.558, "structure_is_from": "OQMD"}, {"formula": "SrPt2Zn4", "space_group": "P4_2/mnm", "share_of_atoms": 0.35, "formation_energy_eV_per_atom": -0.633, "structure_is_by_analogy": true}, {"formula": "SrAu2", "space_group": "Imma", "share_of_atoms": 0.15, "formation_energy_eV_per_atom": -0.793, "structure_is_from": "the Materials Project"}], "energy_above_that_mixture_meV_per_atom": 31}, "notes_on_the_results": {"notes": ["No lower state came from starting with parallel spins."]}, "run_times": {"relaxation_and_ground_state": ["The learned potential PET-MAD, first guess at the structure, which DFT may not use (10 atoms): 13 s on 4 vCPUs (Intel Xeon).", "r²SCAN single point, 5 runs (10 atoms): from 11 s (192 k-points, light settings) to 24 s (192 k-points, spin-polarised, light settings) on 4 vCPUs (AMD EPYC), summing to 93 s.", "r²SCAN relaxation, 2 runs (10 atoms): 13 s (196 k-points, 6 steps) and 16 s (432 k-points, 5 steps) on 16 vCPUs (AMD EPYC).", "r²SCAN single point with band energies (10 atoms, 216 k-points, bands at 121 k-points): 19 s on 16 vCPUs (AMD EPYC).", "r²SCAN single point with density of states (10 atoms, 147 k-points, 1,176-point k-mesh for the density of states): 16 s on 16 vCPUs (AMD EPYC).", "r²SCAN+SOC single point with density of states (10 atoms, 147 k-points, 1,176-point k-mesh for the density of states): 48 s on 16 vCPUs (AMD EPYC).", "Together these used 37 vCPU-minutes."]}}